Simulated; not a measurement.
{"formula": "La5Co2Cu5", "space_group": "C2/m", "property": "Bader charges", "method": {"name": "r²SCAN, with Bader's analysis of the density", "program": "our DFT code", "known_error": "In our tests on over 100 crystals, our DFT code's and VASP's mean charges of an element differed by 0.01 e in the median, and by about 0.3 e at most, in perchlorates, where our DFT code's match a calculation with all the electrons."}, "notes": ["Sites are numbered by element in the order of the structure's list, and are given only where an element's atoms differ by 0.05 e or more.", "A Bader charge is not an oxidation state: in a salt it's usually smaller, and in an alloy it also counts how the atoms share the space.", "Our own script averages the atoms' charges, and gives any maximum of the density on a bond between two like atoms of a non-metal or metalloid to those atoms.", "Electrons between the atoms, as in an electride, count as an atom's unless the density has a maximum there.", "The remaining notes are on the crystal's structure and ground state.", "r²SCAN puts the magnetic metals Cr, Fe and Co too low in energy beside many of their compounds, so one that has been made can seem unstable, most of all where that element is among its competing phases.", "r²SCAN can give a metal moments that are too large, or that the real one lacks, and can choose the wrong order."], "values": {"mean_charges_e": {"La": 1.22, "Co": -0.79, "Cu": -0.91}, "charges_of_unlike_sites_e": {"La1": 1.34, "La2": 1.24, "La3": 1.15, "Cu1": -0.8, "Cu2": -0.76, "Cu3": -1.11}, "mean_basin_volumes_Å3": {"La": 24.3, "Co": 18.5, "Cu": 22.1}}, "structure": {"cell": {"a": 14.902, "b": 4.259, "c": 11.083, "beta": 130.05}, "sites": [["La", "2a", 0, 0, 0], ["La", "4i", 0.3078, 0, 0.419], ["La", "4i", 0.3822, 0, 0.177], ["Co", "4i", 0.3955, 0, 0.7377], ["Cu", "2c", 0, 0, 0.5], ["Cu", "4i", 0.0654, 0, 0.3309], ["Cu", "4i", 0.2877, 0, 0.8368]], "relaxed_in": "r²SCAN", "starting_structure": "a calculated one from the Alexandria database"}, "ground_state": {"method": "r²SCAN", "program": "our DFT code", "energy_above_hull_meV_per_atom": 118, "magnetic_order": "antiferromagnetic"}, "run_times": {"this_property": ["Our DFT code, r²SCAN single point with Bader charges, 2 runs (12 atoms, 375 k-points, spin-polarised): 5.0 to 10 min each on 16 vCPUs (Intel Xeon)."]}}